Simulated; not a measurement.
{"series": "Ions by the loss of X from Hf(CF3)X3, in the gas", "what_changes": "the ligand X", "about": "These values are gathered from the members' own records, and the series may have further members that aren't given here. A pair of members is compared in the methods that have both. The methods disagree on it if two put it in opposite orders, each by more than any stated margin, and it's otherwise too close to tell if one is within that margin. Signs are counted likewise. A percentage is null where the mean size is within the margin. Agreement between methods doesn't show that they're right.", "quantities": [{"quantity": "the threshold at 0 K of dissociative attachment, with the electron on what is lost, in eV", "methods_and_checks": ["A threshold is the least energy that an electron has to bring for the parts at rest, with no barrier or resonance calculated, and a negative one means that the step gives out energy. Single points in PySCF, in a triple-zeta basis with diffuse functions (quadruple zeta for CCSD(T)), on ωB97X-D3(BJ) structures, with a shared spin–orbit shift and, unless the value is vertical, zero-point energy. A member may never have been made. Each ion has the lowest form that any start reached. Other isomers weren't searched for, and may lie lower. Thresholds of attachment aren't checked against measurements."], "members": [{"member": "e⁻ + Hf(CF3)Cl3 → Hf(CF3)Cl2 + Cl⁻ (X = Cl)", "ωB97M-V": 1.82, "PBE0-D3(BJ)": 1.84, "r²SCAN-D4": 1.86, "B2GP-PLYP-D3(BJ)": 1.93}, {"member": "e⁻ + Hf(CF3)(NMe2)3 → Hf(CF3)(NMe2)2 + NMe2⁻ (X = NMe2, dimethylamido)", "note": "Hf(CF3)(NMe2)2 has 1 further Hf–F contact at a bonding distance (2.42 Å).", "ωB97M-V": 3.9, "PBE0-D3(BJ)": 3.81, "r²SCAN-D4": 3.66, "B2GP-PLYP-D3(BJ)": 4.01}, {"member": "e⁻ + Hf(CF3)(OMe)3 → Hf(CF3)(OMe)2 + OCH3⁻ (X = OMe, methoxo)", "ωB97M-V": 3.98, "PBE0-D3(BJ)": 3.87, "r²SCAN-D4": 3.85, "B2GP-PLYP-D3(BJ)": 4.04}], "agreement": {"margin": 0.05, "all methods": {"on_each_member's_sign": {"agree": 3, "disagree": 0}, "on_each_pair's_order": {"agree": 2, "disagree": 0, "too_close_to_tell": 1}}, "PBE0-D3(BJ) against ωB97M-V": {"on_each_member's_sign": {"agree": 3, "disagree": 0}, "on_each_pair's_order": {"agree": 3, "disagree": 0}, "mean_difference": -0.06, "mean_absolute_difference_as_percent_of_the_mean_size": 2.3, "mean_absolute_difference_in_changes_between_members_as_percent_of_their_mean_size": 6.0}, "r²SCAN-D4 against ωB97M-V": {"on_each_member's_sign": {"agree": 3, "disagree": 0}, "on_each_pair's_order": {"agree": 3, "disagree": 0}, "mean_difference": -0.11, "mean_absolute_difference_as_percent_of_the_mean_size": 4.2, "mean_absolute_difference_in_changes_between_members_as_percent_of_their_mean_size": 13.0}, "B2GP-PLYP-D3(BJ) against ωB97M-V": {"on_each_member's_sign": {"agree": 3, "disagree": 0}, "on_each_pair's_order": {"agree": 2, "disagree": 0, "too_close_to_tell": 1}, "mean_difference": 0.0933, "mean_absolute_difference_as_percent_of_the_mean_size": 2.9, "mean_absolute_difference_in_changes_between_members_as_percent_of_their_mean_size": 2.3}}}, {"quantity": "the threshold at 0 K of dissociative ionisation, in eV", "methods_and_checks": ["A threshold is the least energy that an electron has to bring for the parts at rest, with no barrier or resonance calculated, and a negative one means that the step gives out energy. Single points in PySCF, in a triple-zeta basis with diffuse functions (quadruple zeta for CCSD(T)), on ωB97X-D3(BJ) structures, with a shared spin–orbit shift and, unless the value is vertical, zero-point energy. A member may never have been made. Each ion has the lowest form that any start reached. Other isomers weren't searched for, and may lie lower. The check that follows covers only the members that are marked as within it. On 16 measured thresholds of dissociative ionisation (of halomethanes, three hydrides and three carbonyls), ωB97M-V is off by a mean of 0.25 eV (2.1%), which passes the limit of 3% that was set beforehand, as do its trends."], "members": [{"member": "e⁻ + Hf(CF3)Cl3 → Hf(CF3)Cl2⁺ (rearranged) + Cl + 2 e⁻ (X = Cl)", "note": "Hf(CF3)Cl2⁺ has 1 stretched or broken C–F bond (3.39 Å) and 1 new Hf–F contact at a bonding distance (1.87 Å). So this value isn't comparable with an intact ion's.", "ωB97M-V": 11.01, "PBE0-D3(BJ)": 11.12, "r²SCAN-D4": 11.11, "B2GP-PLYP-D3(BJ)": 11.0}, {"member": "e⁻ + Hf(CF3)(NMe2)3 → Hf(CF3)(NMe2)2⁺ (rearranged) + NMe2 + 2 e⁻ (X = NMe2, dimethylamido)", "note": "Hf(CF3)(NMe2)2⁺ has 1 stretched or broken C–F bond (3.44 Å) and 1 new C–N contact at a bonding distance (1.52 Å). So this value isn't comparable with an intact ion's.", "ωB97M-V": 8.48, "PBE0-D3(BJ)": 8.35, "r²SCAN-D4": 8.26, "B2GP-PLYP-D3(BJ)": 8.52}, {"member": "e⁻ + Hf(CF3)(OMe)3 → Hf(CF3)(OMe)2⁺ (rearranged) + OCH3 + 2 e⁻ (X = OMe, methoxo)", "note": "Hf(CF3)(OMe)2⁺ has 1 stretched or broken C–F bond (3.44 Å) and 1 new Hf–F contact at a bonding distance (1.90 Å). So this value isn't comparable with an intact ion's.", "ωB97M-V": 10.19, "PBE0-D3(BJ)": 10.18, "r²SCAN-D4": 10.08, "B2GP-PLYP-D3(BJ)": 10.23}], "agreement": {"margin": 0.05, "all methods": {"on_each_member's_sign": {"agree": 3, "disagree": 0}, "on_each_pair's_order": {"agree": 3, "disagree": 0}}, "PBE0-D3(BJ) against ωB97M-V": {"on_each_member's_sign": {"agree": 3, "disagree": 0}, "on_each_pair's_order": {"agree": 3, "disagree": 0}, "mean_difference": -0.01, "mean_absolute_difference_as_percent_of_the_mean_size": 0.8, "mean_absolute_difference_in_changes_between_members_as_percent_of_their_mean_size": 9.5}, "r²SCAN-D4 against ωB97M-V": {"on_each_member's_sign": {"agree": 3, "disagree": 0}, "on_each_pair's_order": {"agree": 3, "disagree": 0}, "mean_difference": -0.0767, "mean_absolute_difference_as_percent_of_the_mean_size": 1.4, "mean_absolute_difference_in_changes_between_members_as_percent_of_their_mean_size": 12.6}, "B2GP-PLYP-D3(BJ) against ωB97M-V": {"on_each_member's_sign": {"agree": 3, "disagree": 0}, "on_each_pair's_order": {"agree": 3, "disagree": 0}, "mean_difference": 0.0233, "mean_absolute_difference_as_percent_of_the_mean_size": 0.3, "mean_absolute_difference_in_changes_between_members_as_percent_of_their_mean_size": 2.0}}}, {"quantity": "the threshold at 0 K of dissociative attachment, with the electron on what remains, in eV", "methods_and_checks": ["A threshold is the least energy that an electron has to bring for the parts at rest, with no barrier or resonance calculated, and a negative one means that the step gives out energy. Single points in PySCF, in a triple-zeta basis with diffuse functions (quadruple zeta for CCSD(T)), on ωB97X-D3(BJ) structures, with a shared spin–orbit shift and, unless the value is vertical, zero-point energy. A member may never have been made. Each ion has the lowest form that any start reached. Other isomers weren't searched for, and may lie lower. Thresholds of attachment aren't checked against measurements."], "members": [{"member": "e⁻ + Hf(CF3)Cl3 → Hf(CF3)Cl2⁻ + Cl (X = Cl)", "note": "In ωB97M-V, Hf(CF3)Cl2⁻ is a mixture of spins (⟨S²⟩ is 0.27, against 0.00 for a pure singlet), and no energy is corrected for that.", "ωB97M-V": 3.77, "PBE0-D3(BJ)": 3.84, "r²SCAN-D4": 3.88, "B2GP-PLYP-D3(BJ)": 3.9}, {"member": "e⁻ + Hf(CF3)(NMe2)3 → Hf(CF3)(NMe2)2⁻ + NMe2 (X = NMe2, dimethylamido)", "ωB97M-V": 3.86, "PBE0-D3(BJ)": 3.81, "r²SCAN-D4": 3.7, "B2GP-PLYP-D3(BJ)": 3.96}, {"member": "e⁻ + Hf(CF3)(OMe)3 → Hf(CF3)(OMe)2⁻ + OCH3 (X = OMe, methoxo)", "ωB97M-V": 4.64, "PBE0-D3(BJ)": 4.57, "r²SCAN-D4": 4.63, "B2GP-PLYP-D3(BJ)": 4.75}], "agreement": {"margin": 0.05, "all methods": {"on_each_member's_sign": {"agree": 3, "disagree": 0}, "on_each_pair's_order": {"agree": 2, "disagree": 1}}, "PBE0-D3(BJ) against ωB97M-V": {"on_each_member's_sign": {"agree": 3, "disagree": 0}, "on_each_pair's_order": {"agree": 2, "disagree": 0, "too_close_to_tell": 1}, "mean_difference": -0.0167, "mean_absolute_difference_as_percent_of_the_mean_size": 1.5, "mean_absolute_difference_in_changes_between_members_as_percent_of_their_mean_size": 16.1}, "r²SCAN-D4 against ωB97M-V": {"on_each_member's_sign": {"agree": 3, "disagree": 0}, "on_each_pair's_order": {"agree": 2, "disagree": 1}, "mean_difference": -0.02, "mean_absolute_difference_as_percent_of_the_mean_size": 2.3, "mean_absolute_difference_in_changes_between_members_as_percent_of_their_mean_size": 31.0}, "B2GP-PLYP-D3(BJ) against ωB97M-V": {"on_each_member's_sign": {"agree": 3, "disagree": 0}, "on_each_pair's_order": {"agree": 3, "disagree": 0}, "mean_difference": 0.113, "mean_absolute_difference_as_percent_of_the_mean_size": 2.8, "mean_absolute_difference_in_changes_between_members_as_percent_of_their_mean_size": 3.4}}}]}